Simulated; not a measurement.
{"formula": "Li6O(PO4)Br", "space_group": "F-43m", "property": "Seebeck coefficient against doping and temperature", "of": {"carriers": "electrons"}, "method": {"name": "Boltzmann equation at a constant relaxation time, on HSE06's bands with spin–orbit coupling, as our own script fitted them to its levels and r²SCAN's", "program": "The DFT code and BoltzTraP2 26.3.1", "known_error": "In our only tests with gaps over 1 eV in r²SCAN, on three oxides and TiCoSb, whose gaps reach 2.2 eV, it fell short of all 14 measured coefficients, typically by a third."}, "notes": ["BoltzTraP2 interpolated the bands from 37 k-points that symmetry leaves distinct, and misses further points near the edges by about 1 meV.", "Each mass is that of one parabolic band with as many electrons and the same conductivity or Seebeck coefficient.", "While one sign of carrier conducts, the coefficient depends on how the relaxation time changes with energy, and not on its length. The second set of values has scattering in proportion to the density of states, which in doped crystals missed measurements by more, nearly always falling short, and sometimes had the wrong sign.", "The highest power factor is sought among the dopings of 10¹⁷ to 10²¹ per cm³ that give the coefficient the carriers' own sign, and leave the Fermi level within 0.5 eV of the gap.", "Doping only moves the Fermi level in the static crystal's bands, which is crude at 10²¹ per cm³. Phonon drag and polarons are left out, and whether the crystal can be so doped or so heated isn't calculated.", "The remaining notes are on the crystal's structure and ground state.", "The gap in r²SCAN is typically 20 to 30% too narrow, by our tests."], "caution": "Some of these results are doubtful; see the notes after them.", "values": {"net_doping_per_cm3": [1e+18, 1e+19, 1e+20, 1e+21], "seebeck_coefficient_microvolt_per_K": {"300 K": [-414, -223, -74, null], "600 K": [-505, -309, -132, null], "900 K": [-558, -361, -176, null]}, "seebeck_coefficient_with_scattering_by_density_of_states_microvolt_per_K": {"300 K": [-365, -179, -48, null], "600 K": [-456, -261, -94, null], "900 K": [-508, -311, -131, null]}, "conductivity_over_relaxation_time_1e18_per_ohm_m_s": {"300 K": [0.051, 0.51, 4.9, null], "600 K": [0.05, 0.49, 4.8, null], "900 K": [0.048, 0.48, 4.7, null]}, "fermi_level_above_the_conduction_band_bottom_eV": {"300 K": [-0.06, 0.01, 0.14, null], "600 K": [-0.17, -0.05, 0.12, null], "900 K": [-0.31, -0.13, 0.09, null]}, "conductivity_mass_in_electron_masses": {"300 K": [0.55, 0.55, 0.58, null], "600 K": [0.57, 0.57, 0.59, null], "900 K": [0.59, 0.59, 0.6, null]}, "seebeck_mass_in_electron_masses": {"300 K": [0.54, 0.54, 0.55, null], "600 K": [0.55, 0.55, 0.55, null], "900 K": [0.55, 0.55, 0.56, null]}, "highest_power_factor_over_relaxation_time_1e10_W_per_m_K2_s": {"300 K": 3.0, "600 K": 8.4, "900 K": 15}, "doping_at_that_power_factor_per_cm3": {"300 K": 4e+19, "600 K": 1e+20, "900 K": 2e+20}, "seebeck_coefficient_at_that_power_factor_microvolt_per_K": {"300 K": -131, "600 K": -135, "900 K": -138}, "gap_of_these_bands_eV": 7.01}, "structure": {"cell": {"a": 8.271}, "sites": [["Li", "24f", 0.2329, 0, 0], ["P", "4c", 0.25, 0.25, 0.25], ["O", "4a", 0, 0, 0], ["O", "16e", 0.3579, 0.3579, 0.3579], ["Br", "4d", 0.75, 0.75, 0.75]], "relaxed_in": "r²SCAN", "starting_structure": "a calculated one from the Materials Project"}, "ground_state": {"method": "r²SCAN", "program": "dft", "energy_above_hull_meV_per_atom": 0, "magnetic_order": "none"}, "notes_on_the_results": {"notes": ["The bands are r²SCAN's, corrected by a fit to HSE06's own levels at 42 k-points. Near the edges the fit misses a point that is left out of it by about 2 meV, on average.", "The bands have a gap of 7.01 eV, against a gap of 6.11 eV in r²SCAN with spin–orbit coupling.", "Within 0.3 eV of their bottom, the conduction bands have minima at Γ (one valley).", "A null Seebeck coefficient at one doping is where the Fermi level would lie over 0.5 eV beyond the gap, which wasn't calculated."]}, "run_times": {"this_property": ["r²SCAN+SOC single point with band energies, 2 runs (13 atoms, 4×4×4 k-mesh): 6 s (bands at 20 k-points) and 10 s (bands at 34 k-points) on 16 vCPUs (AMD EPYC).", "r²SCAN+SOC single point with band energies, 3 runs (13 atoms, 4×4×4 k-mesh): from 10 s (bands at 8 k-points) to 17 s (bands at 4 k-points) on 4 vCPUs, summing to 40 s.", "Gaussian-process model of a hybrid's correction to the bands, 3 runs: 1 to 2 s each on 4 vCPUs (Intel Xeon), summing to 5 s.", "HSE06+SOC single point with band energies, 2 runs (13 atoms, 4×4×4 k-mesh, light settings): 65 s (bands at 15 k-points) and 89 s (bands at 19 k-points) on 16 vCPUs (AMD EPYC).", "BoltzTraP2, band interpolation and Boltzmann transport (13 atoms, 16 bands, 37 irreducible k-points): 11 s on 4 vCPUs (Intel Xeon).", "BoltzTraP2, band interpolation and search for valleys (13 atoms, 16 bands, 37 irreducible k-points): 3 s on 4 vCPUs (Intel Xeon).", "Together these used 49 vCPU-minutes."]}}